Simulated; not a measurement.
{"formula": "Zr3NbN4", "space_group": "R-3m", "property": "electric field gradients and quadrupole couplings", "method": {"name": "r²SCAN", "program": "dft", "known_error": "In our tests on 74 crystals, 83 quadrupole couplings of various elements lay typically 10% from the measured ones, and within 25% four times in five, though small ones can be far off."}, "notes": ["The gradients are for atoms at rest. Vzz is the tensor's principal value of largest size. A coupling is the size of eQVzz/h, for the isotope's tabulated quadrupole moment Q (Stone, IAEA, INDC(NDS)-0833, 2021). A site's number counts its element's sites in the structure's order."], "caution": "Some of these results are doubtful; see the notes after them.", "structure": {"cell": {"a": 3.219, "c": 31.3}, "sites": [["Zr", "3a", 0, 0, 0], ["Zr", "6c", 0, 0, 0.248], ["Nb", "3b", 0, 0, 0.5], ["N", "6c", 0, 0, 0.1266], ["N", "6c", 0, 0, 0.3763]], "relaxed_in": "r²SCAN", "starting_structure": "a calculated one from the Alexandria database"}, "values": {"sites": {"Zr1": {"Vzz_1e21_V_per_m2": -0.7, "asymmetry": 0.0, "isotope": "91Zr", "quadrupole_coupling_size_MHz": 2.97, "highest_NQR_line_MHz": 0.89}, "Zr2": {"Vzz_1e21_V_per_m2": 0.39, "asymmetry": 0.0, "isotope": "91Zr", "quadrupole_coupling_size_MHz": 1.65, "highest_NQR_line_MHz": 0.494}, "Nb": {"Vzz_1e21_V_per_m2": -0.57, "asymmetry": 0.0, "Vzz_axis": "along c", "isotope": "93Nb", "quadrupole_coupling_size_MHz": 4.38, "highest_NQR_line_MHz": 0.73}, "N1": {"Vzz_1e21_V_per_m2": -0.12, "asymmetry": 0.0, "isotope": "14N", "quadrupole_coupling_size_MHz": 0.06, "highest_NQR_line_MHz": 0.045}, "N2": {"Vzz_1e21_V_per_m2": -0.01}}}, "ground_state": {"method": "r²SCAN", "program": "dft", "energy_above_hull_meV_per_atom": 67, "magnetic_order": "none"}, "notes_on_the_results": {"notes": ["At Nb, a coarser mesh of k-points changes the gradient by 8%.", "By Löwdin's projections, Nb's d orbitals hold 3.91 electrons, and dxy + dx²−y² − (dxz + dyz)/2 − dz² is −0.09, with z along the axis of Vzz. These counts move charge from anions to cations, so they compare only between sites with like neighbours, and to about 0.03 electron. A positive imbalance makes Vzz more positive, but uneven p orbitals, which aren't counted, often outweigh it.", "At Zr1, Zr2, N1 and N2, a coarser mesh of k-points may change the gradient by up to a quarter, or by 0.04 × 10²¹ V/m² where it is small.", "At N2 the asymmetry comes out as 0.00, and 14N's coupling and highest NQR line as 0.0051 and 0.0038 MHz. Only Vzz is given as a value, and it shows only that the gradient is near zero, since in a metal so small a one may be mostly the k-mesh's noise."]}, "run_times": {"this_property": ["r²SCAN single point with electric field gradients (8 atoms, 5,292 k-points): 13 s on 16 vCPUs (AMD EPYC).", "r²SCAN single point with electric field gradients (8 atoms, 2,000 k-points): 15 s on 4 vCPUs (AMD EPYC).", "r²SCAN single point (8 atoms, 1,024 k-points): 15 s on 4 vCPUs (AMD EPYC).", "Together these used 5.5 vCPU-minutes."]}}